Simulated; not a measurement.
{"formula": "TaMo2B2", "space_group": "P4/mbm", "property": "vacancy", "of": {"defect": "B vacancy", "charge": 0}, "method": {"name": "r²SCAN supercell, relaxed in a fixed cell", "program": "dft", "known_error": "In 25 pure metals the vacancy's energy was 0.3 eV from the measured one on average and up to 1.1 eV off; no alloy or metallic compound was checked, and of magnetic compounds only two oxides, whose O vacancies were 0.3 and 0.9 eV too high."}, "notes": ["It is in a supercell of 80 atoms that repeats every 10.7 Å.", "In the compound the chemical potential of B is at most its element's, and wherever it is lower, the vacancy costs less by as much.", "The values leave out spin–orbit coupling."], "values": {"formation_energy_with_its_atom_put_in_its_element_eV": 1.16, "the_same_with_no_atom_moved_eV": 1.4, "element_as": "α-rhombohedral B (space group R-3m)", "change_of_net_moment_muB": 0.0}, "structure": {"cell": {"a": 6.093, "c": 3.172}, "sites": [["Ta", "2a", 0, 0, 0], ["Mo", "4h", 0.1741, 0.6741, 0.5], ["B", "4g", 0.3894, 0.8894, 0]], "relaxed_in": "r²SCAN", "starting_structure": "a calculated one from the Materials Project"}, "ground_state": {"method": "r²SCAN", "program": "dft", "energy_above_hull_meV_per_atom": 97, "magnetic_order": "none"}, "notes_on_the_results": {"notes": ["Relaxing moves the nearest atom, B, by 0.01 Å outwards.", "A learned potential (PET-OMat) gave DFT its first guess, and found no other low minimum by pushing the atoms around this vacancy."]}, "run_times": {"this_property": ["The learned potential PET-OMat, relaxations of a supercell with a vacancy (79 atoms, 1 defect position): 25 s on 16 vCPUs (AMD EPYC).", "r²SCAN relaxation in a fixed cell, 2 runs (3×3×3 k-mesh): 56 s (80 atoms, 4 steps) and 1.7 min (79 atoms, 6 steps) on 16 vCPUs (Intel Xeon).", "r²SCAN single point, 4 runs (79 atoms): from 21 s (3×3×3 k-mesh) to 4.0 min (192 k-points) on 16 vCPUs, summing to 5.7 min.", "r²SCAN single point, 2 runs (10 atoms): 8 s (216 k-points) and 24 s (1,536 k-points) on 4 vCPUs (Intel Xeon).", "Together these used 2.4 vCPU-hours.", "Its runs, timed or not, include those on the perfect crystal, but not any shared ones behind its element's energy."]}}